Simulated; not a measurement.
{"formula": "TiRh4Al5", "space_group": "P4/mmm", "property": "Bader charges", "method": {"name": "r²SCAN, with Bader's analysis of the density", "program": "our DFT code", "known_error": "In our tests on over 100 crystals, our DFT code's and VASP's mean charges of an element differed by 0.01 e in the median, and by about 0.3 e at most, in perchlorates, where our DFT code's match a calculation with all the electrons."}, "notes": ["Sites are numbered by element in the order of the structure's list, and are given only where an element's atoms differ by 0.05 e or more.", "A Bader charge is not an oxidation state: in a salt it's usually smaller, and in an alloy it also counts how the atoms share the space.", "Our own script averages the atoms' charges, and gives any maximum of the density on a bond between two like atoms of a non-metal or metalloid to those atoms.", "Electrons between the atoms, as in an electride, count as an atom's unless the density has a maximum there."], "caution": "The crystal's structure or ground state is in some doubt; see the notes after the results.", "structure": {"cell": {"a": 2.957, "c": 15.796}, "sites": [["Ti", "1a", 0, 0, 0], ["Rh", "2g", 0, 0, 0.2151], ["Rh", "2g", 0, 0, 0.4052], ["Al", "1d", 0.5, 0.5, 0.5], ["Al", "2h", 0.5, 0.5, 0.1197], ["Al", "2h", 0.5, 0.5, 0.309]], "relaxed_in": "r²SCAN", "starting_structure": "a calculated one from the Alexandria database"}, "values": {"mean_charges_e": {"Ti": 0.72, "Rh": -2.18, "Al": 1.6}, "charges_of_unlike_sites_e": {"Rh1": -2.29, "Rh2": -2.08, "Al1": 2.1, "Al2": 0.85, "Al3": 2.1}, "mean_basin_volumes_Å3": {"Ti": 13.4, "Rh": 21.9, "Al": 7.4}}, "ground_state": {"method": "r²SCAN", "program": "our DFT code", "energy_above_hull_meV_per_atom": 26, "magnetic_order": "antiferromagnetic"}, "notes_on_the_results": {"notes": ["The remaining notes are on the crystal's structure and ground state.", "Only some starts reach its moments, and DFT often gives such a metal moments that the real one lacks, so this one's may not be real."]}, "run_times": {"this_property": ["Our DFT code, r²SCAN single point with Bader charges (20 atoms, 324 k-points, spin-polarised): 36 s on 16 vCPUs (AMD EPYC)."]}}